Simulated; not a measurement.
{"formula": "RhSb3", "space_group": "Im-3", "property": "relaxed structure and formation energy", "method": {"name": "r²SCAN", "program": "dft", "known_error": "On compounds other than oxides and halides in our tests, it missed measured formation enthalpies by 0.06 eV per atom and volumes by 1.6% on average. Its competing phases and elements may have used one too. Put on one zero, their energies agreed within 0.13 meV per atom in nine of ten, but about one magnetic run in fifty ended in another state."}, "notes": ["A learned potential took the relaxation's first steps, and DFT finished it. No distortion of lower symmetry was looked for, except any that an order of spins or orbitals brings, so the crystal may be unstable against one.", "The values with spin–orbit coupling rest on a further run, with no atom moved. All the others leave it out.", "The hull is built from a list of measured and predicted phases of these elements, in the same method. Most of those were relaxed by a learned potential and then loosely by DFT, which in a few left the potential's cell as it was.", "In our tests the cohesive energies of 22 transition metals missed by 0.4 eV per atom on average, and a compound carries its elements' errors in proportion.", "The formation energy is relative to fcc Rh and rhombohedral Sb.", "Our list of phases has no other structure of this formula, so none was compared."], "caution": "Some of these results are doubtful; see the notes after them.", "structure": {"cell": {"a": 9.311}, "sites": [["Rh", "8c", 0.25, 0.25, 0.25], ["Sb", "24g", 0, 0.1543, 0.3397]], "relaxed_in": "r²SCAN", "before_relaxation": {"source": "a measured one from the Crystallography Open Database", "space_group": "Im-3", "cell": {"a": 9.232}, "sites": [["Rh", "8c", 0.25, 0.25, 0.25], ["Sb", "24g", 0, 0.1517, 0.342]]}}, "values": {"formation_energy_eV_per_atom": -0.443, "energy_above_hull_meV_per_atom": 0, "cohesive_energy_eV_per_atom": 3.71, "band_gap_eV": 0.0, "states_at_fermi_level_per_eV_per_atom": 0.003, "unenhanced_sommerfeld_coefficient_mJ_per_K2_per_mol_of_atoms": 0.006, "density_g_per_cm3": 7.71, "volume_Å3_per_atom": 25.23, "magnetic_order": "none", "formation_energy_with_spin_orbit_eV_per_atom": -0.438, "band_gap_with_spin_orbit_eV": 0.0, "states_at_fermi_level_with_spin_orbit_per_eV_per_atom": 0.0, "dimensions_of_bonding": 3, "is_polar": false, "nearest_neighbours_Å": {"Rh–Sb": 2.63}, "neighbours": {"Rh": "6 Sb at 2.63 Å [octahedron, angles 85 to 95°]", "Sb": "2 Rh at 2.63 Å and 2 Sb at 2.87 and 2.98 Å"}, "lowest_mixture_of_other_formulas": [{"formula": "RhSb2", "space_group": "P2_1/c", "share_of_atoms": 0.75, "formation_energy_eV_per_atom": -0.505, "structure_is_from": "the Materials Project"}, {"formula": "Sb", "share_of_atoms": 0.25}], "energy_above_that_mixture_meV_per_atom": -65}, "measured": ["Measured at an unlisted temperature: a = 9.232 Å (Acta Chemica Scandinavica A 28, 99, 1974; COD 9015265). The relaxed volume is 2.6% larger. In the measured cell, the relaxed fractional coordinates put every atom within 0.04 Å of its measured place.", "The measured enthalpy of formation is −0.35 ± 0.022 eV per atom, by direct synthesis calorimetry, taken here to be of the form with space group Im-3 (Meschel and Nash, Russian Journal of Physical Chemistry A, 2020).", "The measured hole mobility is 8000 cm²/(V s), with 3.5 × 10¹⁸ holes per cm³, at room temperature, by the Hall effect, on a single crystal (Caillat et al., Journal of Crystal Growth, 1996).", "A measured enthalpy of formation is usually for about 298 K, and from the elements in their standard states. It includes zero-point motion and the heat that the compound and its elements take up from 0 K, which a calculated formation energy leaves out.", "Measured: density 7.9 g/cm³ (skutterudite, 298 K, X-ray density).", "Measured: formation enthalpy -135.2 kJ/mol (powder, high-temperature direct synthesis calorimetry).", "Measured: formation enthalpy -135.2 kJ/mol, or -0.3503 eV/atom (powder, high-temperature direct synthesis calorimetry).", "Measured: formation enthalpy -140 kJ/mol (give or take 0.022, by direct synthesis calorimetry).", "Measured: volume 24.59 Å³/atom (diffraction)."], "notes_on_the_results": {"notes": ["The states at the Fermi level are averaged over about 0.1 eV. The mesh of k-points doesn't resolve so few, so they and the Sommerfeld coefficient are only rough.", "The relaxed crystal is itself among the listed phases, one from the Materials Project, and the Materials Project or the COD lists a sample in its space group.", "No moments survive from a start with parallel spins.", "Any gap is under 0.05 eV, as the valence and conduction bands touch or nearly do. They are at most 0.01 eV apart.", "With spin–orbit coupling it has no gap, as the valence and conduction bands touch. Without it there is none, as they touch.", "Its bands, in r²SCAN, touch or overlap only slightly, and that functional can close a real gap."]}, "run_times": {"relaxation_and_ground_state": ["r²SCAN single point, 4 runs (16 atoms): from 8 s (5×5×5 k-mesh, light settings) to 15 s (6×6×6 k-mesh) on 4 vCPUs (AMD EPYC), summing to 46 s.", "r²SCAN relaxation (16 atoms, 5×5×5 k-mesh, 5 steps): 9 s on 16 vCPUs (Intel Xeon).", "r²SCAN single point with band energies, 2 runs (16 atoms, 5×5×5 k-mesh): 7 s (bands at 35 k-points) and 16 s (bands at 133 k-points) on 16 vCPUs (AMD EPYC).", "r²SCAN single point with band energies (16 atoms, 5×5×5 k-mesh, bands at 2 k-points): 10 s on 4 vCPUs (AMD EPYC).", "r²SCAN single point with density of states (16 atoms, 4×4×4 k-mesh, 8×8×8 k-mesh for the density of states): 8 s on 16 vCPUs (AMD EPYC).", "r²SCAN+SOC single point with density of states (16 atoms, 4×4×4 k-mesh, 8×8×8 k-mesh for the density of states): 1.9 min on 16 vCPUs (AMD EPYC).", "r²SCAN+SOC single point with band energies (16 atoms, 4×4×4 k-mesh, bands at 9 k-points): 22 s on 16 vCPUs (AMD EPYC).", "Together these used 51 vCPU-minutes."]}}